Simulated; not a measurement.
{"formula": "CaPdGaGe2", "space_group": "I4mm", "property": "orbital make-up of the electronic states", "method": {"name": "r²SCAN, with Löwdin's projections of the states", "program": "our DFT code", "known_error": "In our tests on 61 crystals, our DFT code and VASP agreed within 0.05 eV on a centre and 1 point on a share nine times in ten, but another choice of orbitals often changes a share by 10 to 60% of itself, and typically moves a centre by 0.1 eV, or by 0.3 for an early metal's d and 0.7 for a metal's p."}, "notes": ["Our DFT code projects the states on free atoms' orbitals, made orthogonal by Löwdin's method, and our own script averages over energy, so counts and shares are approximate.", "A shell's centre is the mean energy of the middle 80% of its filled states, over all its element's atoms, and its marks are the means around their 10% and 90% points. Its count includes its share of the bonds, so a formally empty shell has one too.", "Energies are from the Fermi level, and states are counted down to −12 eV, or −17 for Ga 4s, Ga 4p, Ge 4s and Ge 4p. A shell may have gaps between its marks, so its centre is a mean and needn't be a level. Weight in a distant band can pull a mark far out, and the centre too.", "Densities of states are of both spins, and are converged to about 5%, except beside narrow peaks and in dips. Those at the Fermi level are averaged over about 0.1 eV, so beside a steep edge they take in its tail.", "The rest of the states lies in shells that aren't named, such as most elements' outer s, or in no orbital, as between the atoms. Most metals' empty p shells aren't projected on, so their neighbours' counts and shares take in part of that weight.", "The empty d shell of Ca is projected on for the shares, and not for the counts.", "The d shell of Ca is wide enough to take in part of the neighbours' states, so its weight at the Fermi level can be too high."], "structure": {"cell": {"a": 4.392, "c": 10.239}, "sites": [["Ca", "2a", 0, 0, 0], ["Pd", "2a", 0, 0, 0.3641], ["Ga", "2a", 0, 0, 0.6025], ["Ge", "4b", 0, 0.5, 0.2495]], "relaxed_in": "r²SCAN", "starting_structure": "a calculated one from the Open Quantum Materials Database"}, "values": {"filled_shells": {"Pd 4d": {"electrons_per_atom": 9.3, "centre_eV": -3.9, "lower_mark_eV": -5.4, "upper_mark_eV": -2.2}, "Ga 4s": {"electrons_per_atom": 1.3, "centre_eV": -6.35, "lower_mark_eV": -10.7, "upper_mark_eV": -2.0}, "Ga 4p": {"electrons_per_atom": 2.3, "centre_eV": -3.51, "lower_mark_eV": -9.5, "upper_mark_eV": -0.7}, "Ge 4s": {"electrons_per_atom": 1.5, "centre_eV": -8.31, "lower_mark_eV": -11.2, "upper_mark_eV": -2.0}, "Ge 4p": {"electrons_per_atom": 2.8, "centre_eV": -3.34, "lower_mark_eV": -7.6, "upper_mark_eV": -0.7}}, "states_at_the_fermi_level_per_eV_per_atom": 0.27, "mean_states_per_eV_per_atom_in_ranges_from_the_fermi_level": {"−1.5 to 0 eV": 0.41, "−0.3 to 0 eV": 0.26, "0 to 0.3 eV": 0.31, "0 to 1.5 eV": 0.29}, "shares_at_the_fermi_level_percent": {"Ge 4p": 34, "Ga 4p": 22, "Ca 3d": 16, "Pd 4d": 11, "Ge 4s": 6, "Ga 4s": 4, "the rest": 7}, "states_at_the_fermi_level_per_eV_per_atom_of_its_element": {"Ca 3d": 0.21, "Pd 4d": 0.15, "Ga 4s": 0.05, "Ga 4p": 0.3, "Ge 4s": 0.042, "Ge 4p": 0.23}}, "ground_state": {"method": "r²SCAN", "program": "our DFT code", "energy_above_hull_meV_per_atom": 68, "magnetic_order": "none"}, "notes_on_the_results": {"notes": ["Within 1.5 eV of the Fermi level the density of states, per eV and atom and averaged over about 0.1 eV, is highest (0.56) at the lower end of that range. Within 1.5 eV of the Fermi level it is lowest (0.21) at +1.30 eV."]}, "run_times": {"this_property": ["Our DFT code, r²SCAN single point with density of states, 2 runs (5 atoms, 9×9×9 k-mesh, 16×16×16 k-mesh for the density of states): 56 to 59 s each on 4 vCPUs (AMD EPYC).", "Of these, the runs added for the analysis of the shells (methods run: r²SCAN) used 3.9 vCPU-minutes.", "Of these, the runs added for the analysis of the Fermi level (methods run: r²SCAN) used 3.7 vCPU-minutes.", "A calculation may also rest on runs that weren't added for it."]}}